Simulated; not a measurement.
{"formula": "CrTa2O5N", "space_group": "C2/m", "property": "band gap", "method": {"name": "HSE06, without phonons or spin–orbit coupling, but for the values that name the coupling", "program": "dft", "known_error": "In our tests on 44 magnetic insulators of 3d metals, HSE06 missed the measured gap, mostly an edge of absorption, by 0.7 eV on average, and was usually too wide."}, "notes": ["Whether the gap is direct is judged in the zone of the magnetic cell, which is twice as large as the crystal's primitive cell and folds its bands.", "Excitations within a partly filled d shell can absorb light far below this gap.", "That is with the moments along c, and is only an estimate, since a magnet's band edges may be other states in the two methods.", "The remaining notes are on the crystal's structure and ground state.", "r²SCAN+U can choose the wrong magnetic order, or give one to a crystal that really has none."], "structure": {"cell": {"a": 6.678, "b": 6.645, "c": 9.126, "beta": 90.36}, "sites": [["Cr", "2a", 0, 0, 0], ["Cr", "2d", 0, 0.5, 0.5], ["Ta", "4i", 0.0087, 0, 0.3264], ["Ta", "4i", 0.486, 0, 0.1687], ["O", "4g", 0, 0.3062, 0], ["O", "4i", 0.1965, 0, 0.4982], ["O", "4i", 0.1958, 0, 0.8303], ["O", "8j", 0.0037, 0.3045, 0.3341], ["N", "4i", 0.1985, 0, 0.1682]], "relaxed_in": "r²SCAN+U (U = 1 eV on Cr)", "starting_structure": "a calculated one from the Alexandria database"}, "values": {"band_gap_eV": 3.14, "gap_type": "indirect", "least_direct_gap_eV": 3.21, "band_gap_with_spin_orbit_eV": 3.14, "sizes_of_the_largest_moments_within_atomic_spheres_μB": {"Cr": 2.48}}, "ground_state": {"method": "r²SCAN+U", "program": "dft", "energy_above_hull_meV_per_atom": 53, "band_gap_eV": 2.08, "band_gap_with_spin_orbit_eV": 2.08, "magnetic_order": "antiferromagnetic"}, "notes_on_the_results": {"notes": ["Spin–orbit coupling doesn't change the gap in r²SCAN+U on this structure, and so is taken not to change HSE06's.", "The remaining notes are on the crystal's structure and ground state.", "Another structure of this formula, one from the Materials Project in space group Pmn2_1, lies 11 meV per atom below the crystal."]}, "run_times": {"this_property": ["HSE06 single point with band energies (36 atoms, 20 k-points, bands at 7 k-points, spin-polarised): 3.0 min on 16 vCPUs (Intel Xeon)."]}}